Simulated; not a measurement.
{"series": "Core levels of compounds of Zn, as free molecules", "what_changes": "the ligands", "about": "These values are gathered from the members' own records, and the series may have further members that aren't given here. A pair of members is compared in the methods that have both. The methods disagree on it if two put it in opposite orders, each by more than any stated margin, and it's otherwise too close to tell if one is within that margin. Signs are counted likewise. A percentage is null where the mean size is within the margin. Agreement between methods doesn't show that they're right.", "quantities": [{"quantity": "Zn 2p3/2 binding energy from the vacuum level, in eV", "methods_and_checks": ["Plane-wave PAW DFT in VASP 6.6.1, as the difference of total energies with and without a core hole, corrected on a surface for the hole's periodic images. Each functional takes the same structure, which r²SCAN+rVV10 in our DFT code relaxed, mostly from a learned potential's proposal. Each element's binding energies are tied to one measured line, so the functionals' agreement on their size shows little, and it's their changes between members that test them. The runs have a frozen core, and on our test molecules r²SCAN's 2p shifts of Al, Si, P and S were on average 6 to 7% larger than all-electron PySCF's, by up to 0.6 eV, and some metals' were off by as large a share or more. A small shift whose initial- and final-state parts nearly cancel can be off by a larger one. A member with unlike atoms of an element gives the sort that its note names. Unless the quantity names an element, that atom can be of another element from one member to the next, as the one that binds comes first. Outside metals each face has its own zero, its vacuum level, so a change of binding energy between faces includes that of their potentials, and spectra wouldn't show it as it stands. Members can differ in their site and coverage, and their own records have the known errors."], "members": [{"member": "ZnCl2", "note": "2p3/2 of Zn bonded to 2 Cl; its sort is unchecked against measurements", "r²SCAN": 1030.74, "HSE06": 1030.82, "RPBE": 1030.53, "PBEsol": 1030.64}, {"member": "ZnMe2", "note": "2p3/2 of Zn bonded to 2 C; its sort is unchecked against measurements", "r²SCAN": 1028.69, "HSE06": 1028.69, "RPBE": 1028.56, "PBEsol": 1028.66}, {"member": "ZnEt2", "note": "2p3/2 of Zn bonded to 2 C; its sort is unchecked against measurements", "r²SCAN": 1028.42, "HSE06": 1028.41, "RPBE": 1028.28, "PBEsol": 1028.37}, {"member": "Zn(iPr)2", "note": "2p3/2 of Zn bonded to 2 C; its sort is unchecked against measurements", "r²SCAN": 1028.25, "HSE06": 1028.23, "RPBE": 1028.11, "PBEsol": 1028.18}, {"member": "Zn(acac)2", "note": "2p3/2 of Zn bonded to 4 O; its sort is unchecked against measurements", "r²SCAN": 1027.03, "HSE06": 1027.14, "RPBE": 1026.91, "PBEsol": 1027.05}], "agreement": {"margin": 0.1, "all methods": {"on_each_member's_sign": {"agree": 5, "disagree": 0}, "on_each_pair's_order": {"agree": 10, "disagree": 0}}, "HSE06 against r²SCAN": {"on_each_member's_sign": {"agree": 5, "disagree": 0}, "on_each_pair's_order": {"agree": 10, "disagree": 0}, "mean_difference": 0.032, "mean_absolute_difference_as_percent_of_the_mean_size": 0.0, "mean_absolute_difference_in_changes_between_members_as_percent_of_their_mean_size": 4.5}, "RPBE against r²SCAN": {"on_each_member's_sign": {"agree": 5, "disagree": 0}, "on_each_pair's_order": {"agree": 10, "disagree": 0}, "mean_difference": -0.148, "mean_absolute_difference_as_percent_of_the_mean_size": 0.0, "mean_absolute_difference_in_changes_between_members_as_percent_of_their_mean_size": 2.4}, "PBEsol against r²SCAN": {"on_each_member's_sign": {"agree": 5, "disagree": 0}, "on_each_pair's_order": {"agree": 10, "disagree": 0}, "mean_difference": -0.046, "mean_absolute_difference_as_percent_of_the_mean_size": 0.0, "mean_absolute_difference_in_changes_between_members_as_percent_of_their_mean_size": 3.6}}}, {"quantity": "C 1s binding energy from the vacuum level, in eV", "methods_and_checks": ["Plane-wave PAW DFT in VASP 6.6.1, as the difference of total energies with and without a core hole, corrected on a surface for the hole's periodic images. Each functional takes the same structure, which r²SCAN+rVV10 in our DFT code relaxed, mostly from a learned potential's proposal. Each element's binding energies are tied to one measured line, so the functionals' agreement on their size shows little, and it's their changes between members that test them. The runs have a frozen core, and on our test molecules r²SCAN's 2p shifts of Al, Si, P and S were on average 6 to 7% larger than all-electron PySCF's, by up to 0.6 eV, and some metals' were off by as large a share or more. A small shift whose initial- and final-state parts nearly cancel can be off by a larger one. A member with unlike atoms of an element gives the sort that its note names. Unless the quantity names an element, that atom can be of another element from one member to the next, as the one that binds comes first. Outside metals each face has its own zero, its vacuum level, so a change of binding energy between faces includes that of their potentials, and spectra wouldn't show it as it stands. Members can differ in their site and coverage, and their own records have the known errors."], "members": [{"member": "ZnMe2", "note": "1s of C bonded to 3 H and Zn; its sort is unchecked against measurements", "r²SCAN": 289.56, "HSE06": 289.55, "RPBE": 289.55, "PBEsol": 289.69}, {"member": "ZnEt2", "note": "1s of C bonded to 3 H and C; its sort is unchecked against measurements", "r²SCAN": 290.37, "HSE06": 290.37, "RPBE": 290.33, "PBEsol": 290.41}, {"member": "Zn(iPr)2", "note": "1s of C bonded to 3 H and C; its sort is unchecked against measurements", "r²SCAN": 290.21, "HSE06": 290.23, "RPBE": 290.18, "PBEsol": 290.25}, {"member": "Zn(acac)2", "note": "1s of C bonded to 3 H and C; its sort is unchecked against measurements", "r²SCAN": 290.62, "HSE06": 290.66, "RPBE": 290.53, "PBEsol": 290.62}], "agreement": {"margin": 0.1, "all methods": {"on_each_member's_sign": {"agree": 4, "disagree": 0}, "on_each_pair's_order": {"agree": 6, "disagree": 0}}, "HSE06 against r²SCAN": {"on_each_member's_sign": {"agree": 4, "disagree": 0}, "on_each_pair's_order": {"agree": 6, "disagree": 0}, "mean_difference": 0.0125, "mean_absolute_difference_as_percent_of_the_mean_size": 0.0, "mean_absolute_difference_in_changes_between_members_as_percent_of_their_mean_size": 5.1}, "RPBE against r²SCAN": {"on_each_member's_sign": {"agree": 4, "disagree": 0}, "on_each_pair's_order": {"agree": 6, "disagree": 0}, "mean_difference": -0.0425, "mean_absolute_difference_as_percent_of_the_mean_size": 0.0, "mean_absolute_difference_in_changes_between_members_as_percent_of_their_mean_size": 7.5}, "PBEsol against r²SCAN": {"on_each_member's_sign": {"agree": 4, "disagree": 0}, "on_each_pair's_order": {"agree": 6, "disagree": 0}, "mean_difference": 0.0525, "mean_absolute_difference_as_percent_of_the_mean_size": 0.0, "mean_absolute_difference_in_changes_between_members_as_percent_of_their_mean_size": 11.7}}}]}